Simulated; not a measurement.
{"formula": "Ni4Al3Si", "space_group": "R3", "property": "optical response and colour of a metal", "method": {"name": "r²SCAN", "program": "dft", "known_error": "In our tests on 21 metals, its reflectance near 633 nm missed the measured one by 4 percentage points in the median, but by 19 to 28 in copper, TiN and AuAl₂, and in an earlier test by 38 in VN."}, "notes": ["The spectrum is that of independent particles, without local fields or spin–orbit coupling. The free electrons' damping isn't calculated, but taken as 0.1 eV. The transitions between bands are smeared by 0.1 eV, and their lifetimes, which would smooth peaks and dips, are left out.", "A reflectance is a flat surface's at normal incidence, and the colour is that of its mirror reflection in daylight. They and ε are means over polarisations. The film is free-standing and has that mean ε, and the sunlight is AM1.5G. The sphere is far smaller than the wavelength, and a value for a range is a mean over photon energy. The dip is the lowest clear local minimum from 390 to 750 nm, and its place is only rough.", "The lowest plasmon is taken as the first energy at which ε₁ rises through zero with an ε₂ under 2, or under 5 if that zero is sharp. The strongest peak of energy loss can lie far higher. Over 8 eV ε₁ often grazes zero, so the plasmon can be many eV wide, and another zero could have counted. Its energy hasn't been tested against measurement."], "caution": "The crystal's structure or ground state is in some doubt; see the notes after the results.", "structure": {"cell": {"a": 6.468, "c": 7.753}, "sites": [["Ni", "3a", 0, 0, 0], ["Ni", "9b", 0.0339, 0.2638, 0.485], ["Al", "9b", 0.1077, 0.7075, 0.9112], ["Si", "3a", 0, 0, 0.7063]], "relaxed_in": "r²SCAN", "starting_structure": "a calculated one, made by putting other elements into a structure from the Materials Project or the Crystallography Open Database and relaxing it with the learned potential PET-OMat"}, "values": {"unscreened_plasma_energy_of_free_electrons_eV": 4.13, "least_unscreened_plasma_energy_over_polarisations_eV": 4.05, "polarisation_of_plasmon_and_onset": "none, as they are those of the mean ε", "lowest_plasmon_eV": 19.7, "interband_onset_eV": null, "reflectance_percent": {"450 nm": 52, "550 nm": 51, "633 nm": 44, "650 nm": 44}, "permittivity_at_633_nm": {"ε1": 9.3, "ε2": 16}, "dip_in_reflectance": {"wavelength_nm": 650, "reflectance_percent": 44}, "interband_ε2": {"0.5 eV": 5.4, "0.75 eV": 11, "1 eV": 29, "1.25 eV": 28, "1.5 eV": 21, "2 eV": 16, "3 eV": 15, "5 eV": 11}, "colour_CIELAB": {"L*": 76, "a*": -4, "b*": -2, "C*": 5}, "sunlight_absorbed_by_an_opaque_piece_percent": 48, "daylight_through_a_10_nm_film_percent": 22, "width_of_hyperbolic_range_eV": 0.0, "absorption_of_a_small_sphere_in_water_um2_per_um3": {"400 to 700 nm": 12, "700 to 1350 nm": 5.5}, "mean_interband_ε2_from_800_to_2500_nm": 20}, "ground_state": {"method": "r²SCAN", "program": "dft", "energy_above_hull_meV_per_atom": 0, "magnetic_order": "none"}, "notes_on_the_results": {"notes": ["The free electrons' plasma energy is 4.13 eV (4.1 across c and 4.3 along c). The mean ε₁ first rises through zero at 0.68 eV, but with an ε₂ of 13 that is too damped to count as a plasmon. The lowest zero that is sharp, or has little loss, is the plasmon at 19.70 eV.", "Up to 8 eV, the mean ε₂ of the transitions between bands has local peaks of 30 at 1.1 eV and 22 at 2.3 eV. It is already over 1 at 0.3 eV, the lowest energy that is looked at, so no onset is given. A clear window, in which it stays under 1 just above the plasmon, is looked for only where the plasmon lies under 5 eV.", "At 633 nm, depending on the polarisation, it reflects 43% across c and 46% along c, a contrast of 3 points.", "Between 0.5 and 5 eV, a small sphere of it in water absorbs with its most prominent peak at 1.68 eV, where its cross-section for each volume is 9.4 μm² per μm³ and ε is 1.9 + 15i for the polarisation that absorbs most. By 5 eV that cross-section has risen further, to 46. The sphere's plasmon needs ε₁ near −3.5 and a small ε₂.", "From 2.79 eV to 3.09 eV, ε₁ is negative for one polarisation and positive for another, and that is the widest of several such stretches. But to count as hyperbolic it has to be larger in size than ε₂ in both, and no such range is 0.05 eV wide. Within that stretch it comes nearest at 3.00 eV, where ε is −0.19 + 15i across c and 1.5 + 16i along c.", "The remaining notes are on the crystal's structure and ground state.", "Learned potentials relaxed some other structures of this formula and put them higher, and DFT didn't calculate them, so one may still be lower."]}, "run_times": {"this_property": ["r²SCAN single point with independent-particle optics (8 atoms, 686 k-points, 95 bands, k·p interpolation between the k-points): 1.8 min on 4 vCPUs (AMD EPYC)."]}}